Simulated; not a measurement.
{"formula": "Ga2S3", "space_group": "Cc", "property": "the electronic and static permittivities, Born charges and optical vibrations at Γ", "method": {"name": "the dielectric response, starting from the crystal as relaxed in PBEsol", "program": "our DFT code", "run_in": "PBEsol", "as_run": ["Our DFT code calculated the response to a field and the vibrations at Γ by perturbation theory in PBEsol, for the relaxed crystal. The k-mesh may be coarse for the vibrations. It wasn't refined further, since a small error in their forces would change the static permittivity by under 4%."], "by_quantity": ["birefringence: PBEsol, of the electrons alone, at long wavelengths; in size", "refractive index: PBEsol, of the electrons alone, at long wavelengths"], "in_general": "Perturbation theory gives the electronic permittivity and, except in most magnets, the Born charges. Where it can't take the ground state's functional, another stands in. Harmonic vibrations give the ions' part. Against measurements, r²SCAN's electronic permittivity was typically 5% off (HSE06's 2%), at worst 31% high or 66% low, and the top frequency 3%. Across 120 crystals, r²SCAN's static permittivity was typically 4% off below 20, and 21% above. Our DFT code gives the electrons' response and force constants. A repeat uses VASP. Our own scripts take slopes where runs give only forces or Berry phases, impose symmetry and sum rules, find the modes, and apply Gonze and Lee's formulas."}, "caution": "Some of these results are doubtful; see the notes after them.", "structure": {"cell": {"a": 11.122, "b": 6.392, "c": 7.004, "beta": 121.01}, "sites": [["Ga", "4a", 0, 0.0669, 0], ["Ga", "4a", 0.1592, 0.4031, 0.4911], ["S", "4a", 0.0253, 0.4164, 0.1063], ["S", "4a", 0.2061, 0.0864, 0.6364], ["S", "4a", 0.3621, 0.4038, 0.1143]], "relaxed_in": "PBEsol", "starting_structure": "a measured one from the Crystallography Open Database"}, "values": {"electronic_permittivity": 6.29, "static_permittivity": 10.4, "refractive_index": 2.508, "birefringence": 0.066, "lowest_optical_vibration_at_Γ_in_cm⁻¹": 68, "highest_vibration_at_Γ_without_the_longitudinal_shift_in_cm⁻¹": 393, "highest_vibration_at_Γ_with_the_longitudinal_shift_in_cm⁻¹": 419}, "notes_on_the_results": {"notes": ["Our DFT code calculated the response to a field and the vibrations at Γ by perturbation theory in PBEsol, for the relaxed crystal. The k-mesh may be coarse for the vibrations. It wasn't refined further, since a small error in their forces would change the static permittivity by under 4%.", "Electronic permittivity ε∞, with the ions held: 6.27 along b, and from 6.13 to 6.46 in the plane of a and c, with a mean of 6.29. Well below the gap and above the vibrations, the mean gives a refractive index of 2.508, and the birefringence is 0.066.", "Born charges in e, as means over directions: Ga1 +2.63 (principal values +2.41, +2.50 and +2.97), Ga2 +2.61 (principal values +2.29, +2.56 and +2.98), S1 −1.84 (principal values −2.42, −2.24 and −0.85), S2 −1.61 (principal values −2.48, −1.31 and −1.03), S3 −1.79 (principal values −2.32, −2.25 and −0.81).", "Static permittivity, with the ions free and the cell held: 9.31 along b, and from 8.56 to 13.4 in the plane of a and c, with a mean of 10.4. Of the 4.15 that the ions add to the mean, 0.89 comes from the vibration at 81 cm⁻¹ (kinetic energy 64% S and 36% Ga), 0.68 from that at 299 cm⁻¹ (71% S and 29% Ga) and 0.41 from that at 68 cm⁻¹ (50% Ga and 50% S). The polar vibrations' mean frequency, weighted by what each adds and taken over inverse squares, is 119 cm⁻¹.", "Optical vibrations at Γ, without the longitudinal shift, run from 68 to 393 cm⁻¹, and number 27. The lowest one's kinetic energy is 50% Ga and 50% S, and the highest one's 77% S and 23% Ga. With the field that a long polar wave brings, the highest frequency in any direction is 419 cm⁻¹, and that vibration's kinetic energy is 71% S and 29% Ga."]}, "run_times": {"this_calculation": ["Our DFT code, PBEsol DFPT Γ-point phonons, permittivity and Born charges with their ground state (10 atoms, 72 k-points, further k-points of its own for the field's response): 86 s on 16 vCPUs (Intel Xeon)."]}}